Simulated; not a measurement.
{"formula": "Ca2RhCu3", "space_group": "R-3m", "property": "dilute substitutional solute", "of": {"solute": "Mg"}, "method": {"name": "r²SCAN supercell, relaxed in a fixed cell and corrected for its strain", "program": "dft", "known_error": "In pure non-magnetic metals, plain r²SCAN missed 22 measured heats of solution by 0.13 eV on average and up to 0.5, 32 changes of volume by 0.6 Å³ and up to 3.8, with transition metals' the worst, and 18 bindings with a vacancy by 0.07 eV and up to 0.2, and all three heats at saturation were 0.3 to 0.7 eV too high; no compound was checked."}, "notes": ["One atom of Mg took the place of one of Ca or Cu or Rh in a supercell of 48 atoms that repeats every 10.2 Å, and the atoms were relaxed in the fixed cell. Each of three unlike sites was calculated."], "structure": {"cell": {"a": 5.119, "c": 13.334}, "sites": [["Ca", "6c", 0, 0, 0.3741], ["Rh", "3a", 0, 0, 0], ["Cu", "9d", 0.5, 0, 0.5]], "relaxed_in": "r²SCAN", "starting_structure": "a calculated one from the Alexandria database"}, "values": {"replaces": "Ca", "heat_of_solution_from_its_element_eV": -0.32, "chemical_potential_of_the_replaced_atom_for_that_heat_from_its_element_eV": -0.38, "heat_of_solution_at_saturation_eV": 0.06, "change_of_volume_Å3_per_solute_atom": -7.3}, "ground_state": {"method": "r²SCAN", "program": "dft", "energy_above_hull_meV_per_atom": 0, "magnetic_order": "none"}, "notes_on_the_results": {"notes": ["Its heat of solution on Ca is −0.32 eV, counted from hcp Mg (space group P6_3/mmc), so dissolving it gives off heat. That is for the growth of the host that favours the solute most, with a chemical potential, counted from the element at 0 K, of −0.38 eV for Ca, in equilibrium with solid CaCu₅ from the Materials Project and solid CaRhCu from Alexandria. The heat would be 0.21 eV on Cu and 0.73 eV on Rh, in the growth that favours each. So those differences needn't be site preferences. The Mg prefers the site of Ca to that of Cu by 0.63 eV where the host is grown poorest in Ca, the site of Ca to that of Cu by 0.34 eV where it is poorest in Cu, and the site of Ca to that of Cu by 0.29 eV where it is poorest in Rh. At saturation the heat on Ca is 0.06 eV, with chemical potentials, counted from the elements at 0 K, of −0.25 eV for Mg and −0.26 eV for Ca, in equilibrium with solid CaCu₅ from the Materials Project and solid Mg₃Rh₂Cu from Alexandria. That heat depends on how stable solid Mg₃Rh₂Cu really is, for which only a predicted structure was used. The higher the heat at saturation, the less dissolves.", "With the Mg on Ca, relaxing moves the nearest atoms: 3 Rh by 0.05 Å inwards; 9 Cu by 0.03 Å inwards; 4 Ca by 0.07 Å inwards. The Mg ends 0.03 Å off the site, and as nearest neighbours has 3 Rh at 2.96 Å, 9 Cu at 3.01 to 3.14 Å and 4 Ca at 3.08 to 3.26 Å. By the cell's stress and the host's bulk modulus, each atom of Mg would shrink the crystal by 7.3 Å³, or 43% of a mean atom's volume. For the fixed cell's strain, 0.01 eV has been taken off its energy there. This state has no moments, and no run started with one on the solute.", "On Cu the Mg would change the volume by +10.8 Å³, and has 4 Cu at 2.62 Å, 2 Rh at 2.69 Å and 4 Ca at 3.14 Å. On Rh it would change the volume by +13.4 Å³, and has 6 Cu at 2.70 Å and 6 Ca at 3.14 Å.", "No site between the atoms was calculated. Each cell was relaxed again after the Mg had been pushed 0.3 Å off its place, so that no symmetry could hold it. That gained no more than 0.02 eV. A lower form may still have been missed. Zero-point motion and the entropy of vibrations are left out."]}, "run_times": {"this_property": ["Choice of a supercell: 3 s on 16 vCPUs (AMD EPYC).", "r²SCAN single point, 3 runs (6 atoms, 12×12×12 k-mesh): 22 to 25 s each on 4 vCPUs (Intel Xeon), summing to 69 s.", "r²SCAN single point, 6 runs (48 atoms): from 47 s (25 k-points, spin-polarised) to 2.3 min (6×6×6 k-mesh) on 16 vCPUs (Intel Xeon), summing to 8.9 min.", "r²SCAN relaxation in a fixed cell, 9 runs (48 atoms, 25 k-points): from 20 s (4 steps) to 3.1 min (5 steps) on 16 vCPUs (Intel Xeon), summing to 10 min.", "Together these used 5.2 vCPU-hours.", "Its runs, timed or not, include those on the perfect crystal, but not any shared ones behind its elements' energies and its competing phases."]}}